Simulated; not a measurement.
{"formula": "RbNpS2", "space_group": "R-3m", "property": "refractive index and optical absorption", "method": {"name": "r²SCAN+rVV10 by independent particles, moved to HSE06's gap, without excitons, local fields, phonons or spin–orbit coupling", "program": "dft", "known_error": "In our test on PbTe, whose gap spin–orbit coupling nearly closes, this method falsely made it a solar cell of 28% efficiency."}, "notes": ["Spin–orbit coupling, which is left out, splits a partly filled f shell, and may change the gap and this spectrum markedly.", "The onsets share the error of HSE06's gap. We have no test on such magnets, and in our tests on four magnetic dioxides of actinides HSE06 missed the measured gap by 0.3 eV on average.", "Coordinates of k are in the reciprocal axes of the conventional cell.", "The remaining notes are on the crystal's structure and ground state.", "A partly filled 5f shell has several states in r²SCAN, and a calculation can end in one that is up to 0.1 eV per atom above the lowest, with another gap and another ranking of the magnetic orders.", "The ground state's moments on neptunium are the spins alone, without the orbital moments that spin–orbit coupling brings. The real moments on neptunium, and their order, may be quite different, or they may vanish.", "r²SCAN puts the filled 5f levels of neptunium too high and the empty ones too low, so the real gap may be much wider than r²SCAN's.", "The ground state's two gaps alone don't show whether spin–orbit coupling has inverted the bands.", "With spin–orbit coupling a gap in r²SCAN+rVV10 is usually too narrow, unless the bands are inverted, so it needn't be nearer the real one than the gap without.", "r²SCAN+rVV10 can choose the wrong magnetic order, or give one to a crystal that really has none."], "caution": "Some of these results are doubtful; see the notes after them.", "structure": {"cell": {"a": 4.167, "c": 22.872}, "sites": [["Rb", "3a", 0, 0, 0], ["Np", "3b", 0, 0, 0.5], ["S", "6c", 0, 0, 0.2327]], "relaxed_in": "r²SCAN+rVV10", "starting_structure": "a calculated one from the Alexandria database"}, "values": {"refractive_index_at_long_wavelengths": 2.41, "electronic_permittivity": 5.88, "refractive_index_at_589_nm": 2.6, "refractive_index_at_589_nm_by_polarisation": {"across c": 2.73, "along c": 2.22}, "birefringence_at_long_wavelengths": 0.591, "birefringence_at_589_nm": 0.799, "abbe_number": null, "onset_of_direct_absorption_at_1_per_μm_eV": 1.46, "onset_above_band_gap_eV": 0.36, "onset_of_direct_absorption_at_10_per_μm_eV": 1.81, "direct_absorption_at_589_nm_per_μm": 17, "efficiency_of_an_ideal_solar_cell_0.5_μm_thick_by_direct_absorption_percent": 22.2}, "ground_state": {"method": "r²SCAN+rVV10", "program": "dft", "energy_above_hull_meV_per_atom": 0, "magnetic_order": "ferromagnetic", "kind_of_order_is_decided_in_this_method": false}, "notes_on_the_results": {"notes": ["Spin–orbit coupling takes much of r²SCAN+rVV10's gap, so this spectrum, which lacks it, may be far from the real one.", "Every transition is moved up by 0.92 eV, which makes the least direct gap 1.46 eV, as in HSE06. The band gap in HSE06 is 1.10 eV, and without phonons nothing is absorbed between the two.", "The transition across r²SCAN+rVV10's least direct gap, at the zone-boundary point k = (0, 0.5, 1), is weak: its Kane energy 2|p|²/m is 0.96 eV, as a mean over polarisations (1.4 across c and 0.00 along c). The first transition at that point whose mean Kane energy is 1 eV or more lies 2.78 eV higher.", "Some polarisation reaches 1 per μm at 1.46 eV, and at 1.58 eV all of them do, a spread of 0.11 eV. By axis, it is first reached at 1.46 eV across c and 1.58 eV along c.", "Up to 8 eV, the mean ε₂, smoothed by 0.1 eV, has peaks of 4.3 at 2.1 eV, 2.4 at 3.0 eV and 4.8 at 6.4 eV.", "Light of 589 nm lies above the direct gap, so the index there is the real part of a complex one, which we haven't tested and which can change fast with the wavelength. The mean index doesn't rise from 656 nm to 486, where it is 2.66 and 2.08, so it has no Abbe number.", "The mean indices, the absorption, its onsets and the efficiency are from n and k averaged over the three principal polarisations, whose permittivities are the eigenvalues of the complex tensor. The electronic permittivity is the mean of those eigenvalues in the static limit, and so needn't be the mean index squared. At 589 nm the three polarisations have indices of 2.22, 2.56 and 3.02, and coefficients 4πk/λ of 3.0, 8.4 and 40 per μm. The calculated state has less symmetry than the space group, so the principal polarisations aren't those that the space group singles out, and this spectrum is that of one domain. A figure across c is from ε averaged over that plane. The onsets that are given for single polarisations are for linear ones, which needn't be these. Where the polarisations differ much, a real film or powder can be far from their mean, depending on its grains' size and orientation.", "Sunlight (AM1.5G) offers 44.2 mA/cm² above the band gap of 1.10 eV, of which a film 500 nm thick on a mirror, with no reflection at its front, absorbs 30.1 by direct transitions. With only the radiative loss of a perfect absorber with that gap, a film's efficiency would be 22.2%. With so indirect a gap a real film also absorbs with a phonon's help, as silicon does, and could be far more efficient. That is as uncertain as the absorption near the edge.", "The shift exceeds the gap that it corrects, so the strength of the absorption near the edge is uncertain. Where that absorption is strong, the index is uncertain too, even at long wavelengths. In a magnet one shift for all transitions is crude, and those within an ion's own shell, which colour many such crystals, are missing. Its magnetic order, with its orbitals, has less symmetry than the given structure, and so adds to any difference between polarisations. Domains, or warmth, would average that part out. With Np, spin–orbit coupling could lower the edge by anything from almost nothing to about 1.2 eV, and no value from this spectrum is corrected for that. If p, d or f levels of Np form a band edge, spin–orbit coupling mixes them, which can brighten a weak or forbidden transition, though not one that parity forbids, and can shrink the spread between polarisations. r²SCAN+rVV10 misplaces the f levels of Np, so the transitions from or to them are unreliable.", "The order of its orbitals, or a slight distortion, splits polarisations that the given structure makes alike, so the spread of the onsets is unsure, and the birefringence may owe something to that order.", "The remaining notes are on the crystal's structure and ground state.", "The magnetic order is undecided, since the lowest states are too close to rank with confidence.", "The gap depends on the order: in r²SCAN+rVV10 and on the same k-points, another state, with opposed spins and no net moment, has a gap that is 0.19 eV wider."]}, "run_times": {"this_property": ["HSE06 single point with band energies, 2 runs (4 atoms, 64 k-points, bands at 4 k-points, spin-polarised): 1.7 to 4.5 min each on 16 vCPUs (Intel Xeon).", "PBEsol+U single point, 3 runs (4 atoms, 24 k-points, spin-polarised): 8 to 30 s each on 4 vCPUs (Intel Xeon), summing to 60 s.", "PBEsol+U search for the lowest filling of the orbitals (4 atoms, 24 k-points, spin-polarised, light settings): 50 s on 4 vCPUs (Intel Xeon).", "r²SCAN+rVV10 single point with independent-particle optics, 2 runs (4 atoms, 324 k-points, spin-polarised): 2.4 min (1 k-point for the optics, 20 empty bands) and 16 min (34 empty bands, k·p interpolation between the k-points) on 4 vCPUs (Intel Xeon).", "Together these used 3.0 vCPU-hours."]}}